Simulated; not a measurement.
{"formula": "InTaSe4", "space_group": "C2/m", "property": "orbital make-up of the electronic states", "method": {"name": "r²SCAN+rVV10, with Löwdin's projections of the states", "program": "our DFT code", "known_error": "In our tests on 61 crystals, our DFT code and VASP agreed within 0.05 eV on a centre and 1 point on a share nine times in ten, but another choice of orbitals often changes a share by 10 to 60% of itself, and typically moves a centre by 0.1 eV, or by 0.3 for an early metal's d and 0.7 for a metal's p."}, "notes": ["Our DFT code projects the states on free atoms' orbitals, made orthogonal by Löwdin's method, and our own script averages over energy, so counts and shares are approximate.", "A shell's centre is the mean energy of the middle 80% of its filled states, over all its element's atoms, and its marks are the means around their 10% and 90% points. Its count includes its share of the bonds, so a formally empty shell has one too.", "Energies are from the Fermi level, and states are counted down to −17 eV. A shell may have gaps between its marks, so its centre is a mean and needn't be a level. Weight in a distant band can pull a mark far out, and the centre too.", "Densities of states are of both spins, and are converged to about 5%, except beside narrow peaks and in dips. Those at the Fermi level are averaged over about 0.1 eV, so beside a steep edge they take in its tail.", "The rest of the states lies in shells that aren't named, such as most elements' outer s, or in no orbital, as between the atoms. Most metals' empty p shells aren't projected on, so their neighbours' counts and shares take in part of that weight.", "These states are calculated without spin–orbit coupling, which would split In 5p, Se 4p and Ta 5d."], "caution": "The crystal's structure or ground state is in some doubt; see the notes after the results.", "values": {"filled_shells": {"In 5s": {"electrons_per_atom": 1.0, "centre_eV": -6.28, "lower_mark_eV": -13.0, "upper_mark_eV": -2.9}, "In 5p": {"electrons_per_atom": 1.6, "centre_eV": null, "lower_mark_eV": null, "upper_mark_eV": -1.8}, "Ta 5d": {"electrons_per_atom": 3.5, "centre_eV": null, "lower_mark_eV": null, "upper_mark_eV": -1.4}, "Se 4p": {"electrons_per_atom": 4.4, "centre_eV": -2.72, "lower_mark_eV": -5.0, "upper_mark_eV": -0.8}}, "states_at_the_fermi_level_per_eV_per_atom": 0.034, "mean_states_per_eV_per_atom_in_ranges_from_the_fermi_level": {"−1.5 to 0 eV": 0.59, "−0.3 to 0 eV": 0.1, "0 to 0.3 eV": 0.11, "0 to 1.5 eV": 0.43}, "shares_at_the_fermi_level_percent": {"Se 4p": 57, "Ta 5d": 38, "the rest": 4}, "states_at_the_fermi_level_per_eV_per_atom_of_its_element": {"In 5s": 0.001, "In 5p": 0.001, "Ta 5d": 0.077, "Se 4p": 0.028}}, "structure": {"cell": {"a": 13.752, "b": 3.683, "c": 6.731, "beta": 118.26}, "sites": [["In", "2a", 0, 0, 0], ["Ta", "2d", 0, 0.5, 0.5], ["Se", "4i", 0.129, 0, 0.4858], ["Se", "4i", 0.3765, 0, 0.0627]], "relaxed_in": "r²SCAN+rVV10", "starting_structure": "a calculated one from the Alexandria database"}, "ground_state": {"method": "r²SCAN+rVV10", "program": "our DFT code", "energy_above_hull_meV_per_atom": 74, "magnetic_order": "none"}, "notes_on_the_results": {"notes": ["Part of In 5p lies far down, among the s bands, which pull its lower mark down to −13.3 eV, and can pull its centre too, which comes out at −6.56 eV, so neither is given as a value.", "Part of Ta 5d lies far down, among the s bands, which pull its lower mark down to −9.4 eV, and can pull its centre too, which comes out at −3.53 eV, so neither is given as a value.", "Within 1.5 eV of the Fermi level the density of states, per eV and atom and averaged over about 0.1 eV, is highest (1.02) at −1.40 eV. Within 1.5 eV of the Fermi level it is lowest (0.030) at +0.05 eV.", "The remaining notes are on the crystal's structure and ground state.", "The ground state's bands, in r²SCAN+rVV10, touch or overlap only slightly, and that functional can close a real gap."]}, "run_times": {"this_property": ["Our DFT code, r²SCAN+rVV10 single point with density of states (6 atoms, 600 k-points, 3,971-point k-mesh for the density of states): 67 s on 16 vCPUs (Intel Xeon)."]}}